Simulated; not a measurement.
{"formula": "Sr2MnPt3Ge4", "space_group": "P-4m2", "property": "orbital make-up of the electronic states", "method": {"name": "r²SCAN, with Löwdin's projections of the states", "program": "our DFT code", "known_error": "In our tests on 61 crystals, our DFT code and VASP agreed within 0.05 eV on a centre and 1 point on a share nine times in ten, but another choice of orbitals often changes a share by 10 to 60% of itself, and typically moves a centre by 0.1 eV, or by 0.3 for an early metal's d and 0.7 for a metal's p."}, "notes": ["Our DFT code projects the states on free atoms' orbitals, made orthogonal by Löwdin's method, and our own script averages over energy, so counts and shares are approximate.", "A shell's centre is the mean energy of the middle 80% of its filled states, over all its element's atoms, and its marks are the means around their 10% and 90% points. Its count includes its share of the bonds, so a formally empty shell has one too.", "Energies are from the Fermi level, and states are counted down to −12 eV, or −17 for Ge 4s and Ge 4p. A shell may have gaps between its marks, so its centre is a mean and needn't be a level. Weight in a distant band can pull a mark far out, and the centre too.", "Densities of states are of both spins, and are converged to about 5%, except beside narrow peaks and in dips. Those at the Fermi level are averaged over about 0.1 eV, so beside a steep edge they take in its tail.", "The rest of the states lies in shells that aren't named, such as most elements' outer s, or in no orbital, as between the atoms. Most metals' empty p shells aren't projected on, so their neighbours' counts and shares take in part of that weight.", "The empty d shell of Sr is projected on for the shares, and not for the counts.", "The d shell of Sr is wide enough to take in part of the neighbours' states, so its weight at the Fermi level can be too high.", "These states are calculated without spin–orbit coupling, which would split Pt 5d.", "The remaining notes are on the crystal's structure and ground state.", "r²SCAN can give a metal moments that are too large, or that the real one lacks, and can choose the wrong order."], "structure": {"cell": {"a": 4.369, "c": 10.367}, "sites": [["Sr", "2g", 0, 0.5, 0.2535], ["Mn", "1a", 0, 0, 0], ["Pt", "1b", 0.5, 0.5, 0], ["Pt", "2g", 0, 0.5, 0.6211], ["Ge", "1c", 0.5, 0.5, 0.5], ["Ge", "1d", 0, 0, 0.5], ["Ge", "2g", 0, 0.5, 0.8687]], "relaxed_in": "r²SCAN", "starting_structure": "a calculated one from the Alexandria database"}, "values": {"filled_shells": {"Mn 3d": {"electrons_per_atom": 5.6, "centre_eV": -3.13, "lower_mark_eV": -4.5, "upper_mark_eV": -1.1}, "Pt 5d": {"electrons_per_atom": 9.1, "centre_eV": -3.74, "lower_mark_eV": -5.5, "upper_mark_eV": -1.8}, "Ge 4s": {"electrons_per_atom": 1.6, "centre_eV": -8.86, "lower_mark_eV": -10.8, "upper_mark_eV": -2.6}, "Ge 4p": {"electrons_per_atom": 3.1, "centre_eV": -3.3, "lower_mark_eV": -6.1, "upper_mark_eV": -0.5}}, "states_at_the_fermi_level_per_eV_per_atom": 0.39, "mean_states_per_eV_per_atom_in_ranges_from_the_fermi_level": {"−1.5 to 0 eV": 0.51, "−0.3 to 0 eV": 0.42, "0 to 0.3 eV": 0.42, "0 to 1.5 eV": 0.4}, "shares_at_the_fermi_level_percent": {"Ge 4p": 40, "Pt 5d": 21, "Sr 4d": 16, "Mn 3d": 11, "Ge 4s": 4, "the rest": 8}, "states_at_the_fermi_level_per_eV_per_atom_of_its_element": {"Sr 4d": 0.31, "Mn 3d": 0.42, "Pt 5d": 0.28, "Ge 4s": 0.043, "Ge 4p": 0.39}}, "ground_state": {"method": "r²SCAN", "program": "our DFT code", "energy_above_hull_meV_per_atom": 13, "magnetic_order": "ferromagnetic"}, "notes_on_the_results": {"notes": ["Within 1.5 eV of the Fermi level the density of states, per eV and atom and averaged over about 0.1 eV, is highest (0.60) at −0.65 eV. Within 1.5 eV of the Fermi level it is lowest (0.28) at +0.90 eV."]}, "run_times": {"this_property": ["Our DFT code, r²SCAN single point with density of states, 2 runs (10 atoms, 256 k-points, 1,575-point k-mesh for the density of states, spin-polarised): 77 to 85 s each on 16 vCPUs (AMD EPYC).", "Of these, the runs added for the analysis of the shells (methods run: r²SCAN) used 21 vCPU-minutes.", "Of these, the runs added for the analysis of the Fermi level (methods run: r²SCAN) used 23 vCPU-minutes.", "A calculation may also rest on runs that weren't added for it."]}}